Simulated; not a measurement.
{"formula": "Fe(C3H6O)2(SCN)2", "space_group": "P-1", "property": "band gap", "method": {"name": "HSE06, without phonons or spin–orbit coupling", "program": "dft", "known_error": "In our tests on 44 magnetic insulators of 3d metals, HSE06 missed the measured gap, mostly an edge of absorption, by 0.7 eV on average, and was usually too wide."}, "notes": ["Excitations within a partly filled d shell can absorb light far below this gap.", "Coordinates of k are in the reciprocal axes of the conventional cell.", "The remaining notes are on the crystal's structure and ground state.", "r²SCAN+rVV10 can choose the wrong magnetic order, or give one to a crystal that really has none."], "caution": "The crystal's structure or ground state is in some doubt; see the notes after the results.", "values": {"band_gap_eV": 2.88, "gap_type": "direct", "valence_top_at": "zone-boundary point k = (0, 0, 0.5)", "conduction_bottom_at": "zone-boundary point k = (0, 0, 0.5)", "least_direct_gap_eV": 2.88}, "structure": {"cell": {"a": 5.646, "b": 7.476, "c": 7.644, "alpha": 108.08, "beta": 100.25, "gamma": 96.9}, "sites": [["N", "2i", 0.24, 0.895, 0.8428], ["H", "2i", 0.0359, 0.5577, 0.7559], ["H", "2i", 0.1505, 0.6199, 0.4453], ["H", "2i", 0.1558, 0.3534, 0.6432], ["H", "2i", 0.3975, 0.5421, 0.1676], ["H", "2i", 0.406, 0.7295, 0.0651], ["H", "2i", 0.4795, 0.7825, 0.3141], ["Fe", "1a", 0, 0, 0], ["C", "2i", -0.0081, 0.4027, 0.6805], ["C", "2i", 0.103, 0.6916, 0.1941], ["C", "2i", 0.3613, 0.6854, 0.1798], ["C", "2i", 0.4136, 0.8583, 0.7847], ["O", "2i", 0.0322, 0.2313, 0.893], ["S", "2i", 0.3421, 0.1925, 0.2914]], "relaxed_in": "r²SCAN+rVV10", "starting_structure": "a measured one from the Crystallography Open Database"}, "ground_state": {"method": "r²SCAN+rVV10", "program": "dft", "energy_above_hull_meV_per_atom": 219, "band_gap_eV": 0.74, "magnetic_order": "ferromagnetic", "kind_of_order_is_decided_in_this_method": false}, "notes_on_the_results": {"notes": ["Both edges belong to the minority spin.", "The remaining notes are on the crystal's structure and ground state.", "Its volume ends 5% smaller than in the measured structure from which it began. The calculation leaves out thermal and zero-point expansion.", "The magnetic order is undecided, since the lowest states are too close to rank with confidence."]}, "run_times": {"this_property": ["HSE06 single point with band energies (27 atoms, 36 k-points, bands at 6 k-points, spin-polarised): 75 s on 16 vCPUs (AMD EPYC)."]}}